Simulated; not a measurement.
{"material": "Pt(001) on Bi₂O₃(010) (bismite structure)", "family": "metal films on oxides and halides", "design": {"metal": "Pt(001)", "substrate": "Bi2O3(010)"}, "interface": "Pt(001) on Bi₂O₃(010) (bismite structure)", "metal_structure": "fcc", "model": "A clean film on a clean face, at 0 K. It is strained to a common cell with at least six of its atoms to a layer, and never to a smaller one or a multiple of that, even where the two lattices match, so it usually meets the face at many different sites. The work of adhesion is the work to part them, or twice the metal's surface energy if that is less. The contact angle follows from it by the Young–Dupré equation.", "method": "r²SCAN+rVV10 with PAW at 450 eV, in the DFT code. The learned potential PET-MAD searched for the face's reconstruction and the film's placing, and DFT relaxed the lowest that it found, with the ceramic's lower half held and the film's outer layers rigid. There is no dipole correction. Each material's crystal and surface energy, and an insulator's band edges, were calculated once beforehand, and aren't among this design's timed runs.", "check_against_measurements": {"summary": "The work of adhesion was compared with published wetting, mostly read at second hand (Harding 1970, Ogino 1973, Li 1992, Gladkikh 2015, and others). Nearly all is of liquid drops, whose works were divided by 0.78, the median ratio of the liquids' measured tensions to the calculated surface energies. On 46 pairs, changes were 0.73 J/m² off, against 0.84 for predicting none, but changes of substrate alone were no better than predicting none, and Fe, Co and Ni on silica came out about 1 J/m² too low. So the least change is supported only for a change of metal. A single contact angle, fitted to all pairs, does better, at 0.60. Pairs that reacted in the laboratory were left out, though some are allowed here, such as Ti on MgO. The angle was not scored, and the height and the barrier are unchecked. Three pairs that were found later, on Y₂O₃ and BaTiO₃, were missed by 0.4 to 0.6 J/m², and leave those figures nearly as they are. Only 16 of the listed crystals were compared, so the rest are unchecked, as are films of Sb, Bi and compounds.", "properties": {"work of adhesion": {"bar": "missed, with an error in a change of 0.73 J/m² where at most 0.45 was allowed, and 73% of signs right where 80% were needed", "least_change_taken_as_resolved": "0.8 J/m²"}}, "failed": {"a work of adhesion's change between two substrates": "an error in a change of 0.68 J/m², against a bar of 0.45 and 0.60 for predicting no change"}}, "warnings": ["There is no spin–orbit coupling, which weakens the bonds of metallic bismuth, and lowers the conduction edge of a compound of lead or bismuth."], "caution": "Some of these results are doubtful; see the notes after them.", "work_of_adhesion_J_per_m2": 1.19, "work_to_part_J_per_m2": 1.19, "work_to_part_before_sides_relax_J_per_m2": 1.69, "work_to_part_by_PET_MAD_J_per_m2": 0.66, "given_back_as_sides_relax_J_per_m2": {"film": 0.11, "ceramic": 0.4}, "contact_angle_degrees": 122, "metal_surface_energy_J_per_m2": 2.5, "ceramic_surface_energy_mean_of_both_faces_J_per_m2": 0.48, "first_layer_above_highest_ceramic_atom_angstrom": 1.62, "first_layer_to_nearest_ceramic_atom": {"Pt–O": {"least_angstrom": 2.04, "mean_angstrom": 3.15, "film_atoms": 10, "film_atoms_near_the_least": 3, "near_means_within_angstrom": 0.35}, "Pt–Bi": {"least_angstrom": 2.6, "mean_angstrom": 3.23, "film_atoms": 10, "film_atoms_near_the_least": 3, "near_means_within_angstrom": 0.35}}, "in_the_top_angstrom_of_a_cell_of_the_bare_face": "1 O and 1 Bi", "area_angstrom2": 80.5, "film_principal_strains": [0.0549, -0.0098], "angle_as_laid_between_film_shortest_in_plane_bond_and_face_shortest_repeat_degrees": 0.0, "k_mesh": [4, 2, 1], "electron_barrier_with_HSE06_edges_eV": 1.5, "ceramic_HSE06_gap_on_its_mesh_eV": 3.32, "barrier_range_over_the_middle_atoms_eV": 0.27, "barrier_definition": "The bulk's HSE06 conduction edge, lined up on the electrostatic potential at the slab's middle atoms, less the slab's r²SCAN+rVV10 Fermi level. The range is the span of those atoms' line-ups. That span is between single sites of a thin, relaxed slab, and isn't the mean's error. In 173 test designs the innermost atoms alone moved the mean by at most about 0.25 eV.", "bulk_HSE06_and_r2SCAN_edges_seconds_on_16_CPUs": 382, "crystals": ["Bi₂O₃ is indexed in P21/c, with a = 5.855 Å, b = 8.078 Å, c = 7.450 Å, β = 112.7°, as DFT relaxed it. It started from the Crystallography Open Database's entry 1526458, which PET-MAD relaxed first."], "structure_relaxed_by_PET_MAD": {"cell_angstrom": [[-2.259, 5.402, 0.0], [-12.641, -5.402, 0.0], [0.0, 0.0, 34.209]], "elements": ["O", "O", "Bi", "Bi", "O", "O", "Bi", "Bi", "O", "O", "O", "O", "Bi", "Bi", "O", "O", "Bi", "Bi", "O", "O", "O", "O", "Bi", "Bi", "O", "O", "Bi", "Bi", "O", "O", "O", "O", "Bi", "Bi", "O", "O", "Bi", "Bi", "O", "O", "O", "O", "Bi", "Bi", "O", "O", "Bi", "Bi", "O", "O", "O", "O", "Bi", "Bi", "O", "O", "Bi", "Bi", "O", "O", "O", "O", "Bi", "Bi", "O", "O", "Bi", "Bi", "O", "O", "O", "O", "Bi", "Bi", "O", "O", "Bi", "Bi", "O", "O", "Pt", "Pt", "Pt", "Pt", "Pt", "Pt", "Pt", "Pt", "Pt", "Pt", "Pt", "Pt", "Pt", "Pt", "Pt", "Pt", "Pt", "Pt", "Pt", "Pt", "Pt", "Pt", "Pt", "Pt", "Pt", "Pt", "Pt", "Pt", "Pt", "Pt", "Pt", "Pt", "Pt", "Pt", "Pt", "Pt", "Pt", "Pt", "Pt", "Pt"], "positions_angstrom": [[-3.211, 4.052, 5.5], [-8.402, -1.35, 5.5], [-2.568, -0.028, 5.571], [-10.019, -0.028, 5.571], [-1.508, 1.498, 6.56], [-8.958, 1.498, 6.56], [-6.741, 2.473, 6.684], [-11.932, -2.929, 6.684], [-4.314, 1.366, 6.834], [-9.505, -4.035, 6.834], [-3.136, -1.137, 7.316], [-10.586, -1.137, 7.316], [-2.823, 3.065, 7.325], [-8.014, -2.336, 7.325], [-5.839, -1.447, 7.411], [-13.289, -1.447, 7.411], [-4.737, 0.155, 8.508], [-12.188, 0.155, 8.508], [-6.564, 1.534, 8.543], [-11.755, -3.868, 8.543], [-2.799, 1.45, 9.518], [-10.25, 1.45, 9.518], [-1.083, 0.109, 9.622], [-8.533, 0.109, 9.622], [-4.46, 3.967, 10.712], [-9.65, -1.435, 10.712], [-6.643, 2.938, 10.757], [-11.834, -2.463, 10.757], [-6.852, -1.268, 10.879], [-14.303, -1.268, 10.879], [-0.595, 1.24, 11.366], [-8.046, 1.24, 11.366], [-3.114, 2.457, 11.454], [-8.305, -2.944, 11.454], [-5.283, 1.427, 11.466], [-10.474, -3.975, 11.466], [-6.388, -0.121, 12.61], [-13.838, -0.121, 12.61], [-4.65, -1.495, 12.72], [-12.1, -1.495, 12.72], [-3.179, 3.894, 13.654], [-8.401, -1.478, 13.6], [-2.666, -0.117, 13.752], [-10.128, -0.111, 13.694], [-1.527, 1.415, 14.865], [-9.0, 1.441, 14.792], [-6.83, 2.482, 14.846], [-12.033, -2.881, 14.884], [-4.316, 1.242, 14.988], [-11.819, 1.289, 14.985], [-3.13, -1.268, 15.48], [-10.61, -1.191, 15.467], [-2.872, 2.939, 15.57], [-8.072, -2.458, 15.539], [-5.942, -1.423, 15.562], [-13.423, -1.385, 15.564], [-4.839, 0.13, 16.729], [-12.245, 0.168, 16.732], [-6.563, 1.528, 16.832], [-11.689, -3.698, 16.938], [-2.878, 1.27, 17.928], [-10.342, 1.394, 17.707], [-1.132, -0.039, 17.919], [-8.545, 0.024, 17.733], [-4.445, 3.826, 19.014], [-9.646, -1.562, 18.821], [-6.631, 2.95, 18.916], [-11.742, -2.542, 18.906], [-6.941, -1.268, 18.917], [-14.348, -1.464, 19.149], [-0.507, 1.149, 19.556], [-8.131, 1.278, 19.402], [-3.158, 2.29, 19.853], [-8.228, -3.032, 19.646], [-5.361, 1.374, 19.635], [-10.37, -4.096, 19.517], [-6.579, -0.059, 20.71], [-13.798, -0.078, 20.688], [-4.911, -1.506, 20.858], [-12.068, -1.623, 21.314], [-19.384, -1.785, 22.815], [-16.967, -0.559, 22.993], [-14.509, 0.596, 23.1], [-11.9, 1.592, 22.985], [-22.043, -2.744, 22.936], [-20.59, 1.086, 23.039], [-18.124, 2.15, 22.875], [-15.588, 3.077, 22.862], [-13.004, 4.297, 22.8], [-23.196, -0.009, 22.907], [-21.324, -0.858, 24.825], [-18.806, 0.234, 24.836], [-16.312, 1.383, 24.848], [-13.728, 2.434, 24.877], [-11.234, 3.52, 24.804], [-20.22, -3.516, 24.843], [-17.694, -2.421, 24.841], [-15.128, -1.401, 24.833], [-12.602, -0.322, 24.839], [-10.089, 0.745, 24.81], [-19.5, -1.638, 26.746], [-16.972, -0.558, 26.746], [-14.444, 0.523, 26.746], [-11.916, 1.603, 26.746], [-22.029, -2.718, 26.746], [-20.63, 1.063, 26.746], [-18.102, 2.143, 26.746], [-15.574, 3.224, 26.746], [-13.046, 4.304, 26.746], [-23.158, -0.017, 26.746], [-21.33, -0.828, 28.709], [-18.801, 0.253, 28.709], [-16.273, 1.333, 28.709], [-13.745, 2.413, 28.709], [-11.217, 3.494, 28.709], [-20.2, -3.528, 28.709], [-17.672, -2.448, 28.709], [-15.143, -1.368, 28.709], [-12.615, -0.287, 28.709], [-10.087, 0.793, 28.709]]}, "structure_relaxed_by_DFT": {"cell_angstrom": [[-2.259, 5.402, 0.0], [-12.641, -5.402, 0.0], [0.0, 0.0, 34.209]], "elements": ["O", "O", "Bi", "Bi", "O", "O", "Bi", "Bi", "O", "O", "O", "O", "Bi", "Bi", "O", "O", "Bi", "Bi", "O", "O", "O", "O", "Bi", "Bi", "O", "O", "Bi", "Bi", "O", "O", "O", "O", "Bi", "Bi", "O", "O", "Bi", "Bi", "O", "O", "O", "O", "Bi", "Bi", "O", "O", "Bi", "Bi", "O", "O", "O", "O", "Bi", "Bi", "O", "O", "Bi", "Bi", "O", "O", "O", "O", "Bi", "Bi", "O", "O", "Bi", "Bi", "O", "O", "O", "O", "Bi", "Bi", "O", "O", "Bi", "Bi", "O", "O", "Pt", "Pt", "Pt", "Pt", "Pt", "Pt", "Pt", "Pt", "Pt", "Pt", "Pt", "Pt", "Pt", "Pt", "Pt", "Pt", "Pt", "Pt", "Pt", "Pt", "Pt", "Pt", "Pt", "Pt", "Pt", "Pt", "Pt", "Pt", "Pt", "Pt", "Pt", "Pt", "Pt", "Pt", "Pt", "Pt", "Pt", "Pt", "Pt", "Pt"], "positions_angstrom": [[-3.211, 4.052, 5.5], [-8.402, -1.35, 5.5], [-2.568, -0.028, 5.571], [-10.019, -0.028, 5.571], [-1.508, 1.498, 6.56], [-8.958, 1.498, 6.56], [-6.741, 2.473, 6.684], [-11.932, -2.929, 6.684], [-4.314, 1.366, 6.834], [-9.505, -4.035, 6.834], [-3.136, -1.137, 7.316], [-10.586, -1.137, 7.316], [-2.823, 3.065, 7.325], [-8.014, -2.336, 7.325], [-5.839, -1.447, 7.411], [-13.289, -1.447, 7.411], [-4.737, 0.155, 8.508], [-12.188, 0.155, 8.508], [-6.564, 1.534, 8.543], [-11.755, -3.868, 8.543], [-2.799, 1.45, 9.518], [-10.25, 1.45, 9.518], [-1.083, 0.109, 9.622], [-8.533, 0.109, 9.622], [-4.46, 3.967, 10.712], [-9.65, -1.435, 10.712], [-6.643, 2.938, 10.757], [-11.834, -2.463, 10.757], [-6.852, -1.268, 10.879], [-14.303, -1.268, 10.879], [-0.595, 1.24, 11.366], [-8.046, 1.24, 11.366], [-3.114, 2.457, 11.454], [-8.305, -2.944, 11.454], [-5.283, 1.427, 11.466], [-10.474, -3.975, 11.466], [-6.388, -0.121, 12.61], [-13.838, -0.121, 12.61], [-4.65, -1.495, 12.72], [-12.1, -1.495, 12.72], [-3.178, 3.877, 13.65], [-8.406, -1.49, 13.603], [-2.648, -0.121, 13.74], [-10.117, -0.11, 13.687], [-1.522, 1.404, 14.874], [-9.001, 1.438, 14.794], [-6.826, 2.488, 14.812], [-12.029, -2.873, 14.865], [-4.309, 1.234, 14.955], [-11.807, 1.283, 14.966], [-3.127, -1.268, 15.465], [-10.604, -1.189, 15.455], [-2.877, 2.92, 15.569], [-8.076, -2.464, 15.538], [-5.931, -1.415, 15.526], [-13.411, -1.383, 15.55], [-4.843, 0.13, 16.702], [-12.249, 0.176, 16.719], [-6.552, 1.526, 16.781], [-11.671, -3.694, 16.902], [-2.84, 1.3, 17.866], [-10.329, 1.407, 17.696], [-1.117, -0.018, 17.867], [-8.546, 0.042, 17.699], [-4.417, 3.864, 18.991], [-9.627, -1.518, 18.828], [-6.599, 2.966, 18.85], [-11.733, -2.514, 18.882], [-6.926, -1.274, 18.837], [-14.335, -1.457, 19.095], [-0.478, 1.16, 19.513], [-8.077, 1.283, 19.367], [-3.135, 2.297, 19.809], [-8.219, -3.011, 19.63], [-5.319, 1.387, 19.524], [-10.354, -4.057, 19.456], [-6.525, -0.043, 20.633], [-13.753, -0.069, 20.631], [-4.834, -1.479, 20.764], [-12.097, -1.66, 21.241], [-19.429, -1.797, 22.754], [-16.984, -0.589, 22.904], [-14.537, 0.581, 23.024], [-11.921, 1.6, 22.918], [-22.065, -2.76, 22.889], [-20.643, 1.114, 22.962], [-18.154, 2.124, 22.813], [-15.618, 3.029, 22.803], [-12.989, 4.295, 22.711], [-23.188, -0.006, 22.822], [-21.339, -0.859, 24.729], [-18.826, 0.221, 24.733], [-16.334, 1.357, 24.783], [-13.751, 2.44, 24.778], [-11.256, 3.519, 24.732], [-20.244, -3.522, 24.77], [-17.706, -2.428, 24.768], [-15.147, -1.419, 24.744], [-12.624, -0.343, 24.726], [-10.11, 0.73, 24.737], [-19.525, -1.645, 26.612], [-16.997, -0.565, 26.612], [-14.469, 0.515, 26.612], [-11.94, 1.596, 26.612], [-22.053, -2.726, 26.612], [-20.655, 1.056, 26.612], [-18.126, 2.136, 26.612], [-15.598, 3.216, 26.612], [-13.07, 4.296, 26.612], [-23.183, -0.025, 26.612], [-21.354, -0.835, 28.575], [-18.826, 0.245, 28.575], [-16.298, 1.326, 28.575], [-13.769, 2.406, 28.575], [-11.241, 3.486, 28.575], [-20.224, -3.536, 28.575], [-17.696, -2.455, 28.575], [-15.168, -1.375, 28.575], [-12.64, -0.295, 28.575], [-10.111, 0.786, 28.575]]}, "notes_on_the_results": {"warnings": ["The ceramic's top, from which the height is taken, is at its highest O, and 0.47 Å above the bare face's. Of the atoms in its outer 1 Å, 1 of 2 O has risen by 0.47 Å and 1 of 3 Bi has risen by 0.21 Å. The rest have kept their heights within 0.1 Å.", "The ceramic itself would cleave for less than the work of adhesion, at 0.96 J/m²."]}, "run_times": ["search of a film's placings with PET-MAD (120 atoms): 100 s on 16 vCPUs (AMD EPYC).", "r²SCAN+rVV10 relaxation of a slab, 5 runs (40 to 120 atoms): 42 to 380 s each on 16 vCPUs (AMD EPYC).", "r²SCAN+rVV10 levels of a slab (120 atoms): 113 s on 16 vCPUs (AMD EPYC)."]}